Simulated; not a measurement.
{"formula": "K3NaMo2O8", "space_group": "C2/c", "property": "spin–orbit splittings at the band edges", "method": {"name": "r²SCAN with spin–orbit coupling", "program": "dft", "known_error": "In our tests on 11 semiconductors with no atom heavier than tellurium, r²SCAN's split-off energies were typically 5% under the measured ones (in Carrier and Wei, arXiv:cond-mat/0403409), while its gaps are usually too narrow, and its spin splittings have had only one test against measurement (Sakano et al., arXiv:1205.3005)."}, "notes": ["The bands, and so the gap, were made self-consistent with spin–orbit coupling, with no atom moved.", "The crystal has an inversion, which with time reversal keeps every level twofold, so no band's spins are split.", "Coordinates of k are in the reciprocal axes of the conventional cell.", "The remaining notes are on the crystal's structure and ground state.", "In a wide-gap oxide of Ti, V, Nb, Ta, Mo or W, the gap in r²SCAN is typically 0 to 15% below the measured edge of absorption, by our tests."], "values": {"r²SCAN_gap_without_the_coupling_eV": 4.88, "r²SCAN_gap_with_the_coupling_eV": 4.88, "valence_top_at": "near k = (0, 0.17, 0)", "conduction_bottom_at": "zone-boundary point k = (0.5, 0.5, 0.5)", "valence_spin_splitting_meV": 0, "valence_spin_splitting_coefficient_α_eV_Å": 0, "conduction_spin_splitting_meV": 0, "conduction_spin_splitting_coefficient_α_eV_Å": 0}, "structure": {"cell": {"a": 10.372, "b": 6.02, "c": 15.19, "beta": 89.42}, "sites": [["K", "4e", 0, 0.0665, 0.25], ["K", "8f", 0.1733, 0.473, 0.5844], ["Na", "4a", 0, 0, 0], ["Mo", "8f", 0.1611, 0.4754, 0.8612], ["O", "8f", 0.0733, 0.2259, 0.8764], ["O", "8f", 0.079, 0.3109, 0.4196], ["O", "8f", 0.1751, 0.4425, 0.2503], ["O", "8f", 0.1861, 0.0511, 0.0886]], "relaxed_in": "r²SCAN", "starting_structure": "a measured one from the Crystallography Open Database"}, "ground_state": {"method": "r²SCAN", "program": "dft", "energy_above_hull_meV_per_atom": 1, "magnetic_order": "none"}, "notes_on_the_results": {"notes": ["Without the coupling, neither edge is a threefold level that lies clear of the other bands, so no split-off energy is given."]}, "run_times": {"this_property": ["r²SCAN+SOC single point with band energies (28 atoms, 24 k-points, with a search for the band edges over many further k-points): 30 s on 16 vCPUs (AMD EPYC)."]}}